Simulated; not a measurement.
{"formula": "Y2Si2O7", "space_group": "P2_1/c", "property": "Seebeck coefficient against doping and temperature", "of": {"carriers": "electrons"}, "method": {"name": "Boltzmann equation at a constant relaxation time, on r²SCAN's bands with spin–orbit coupling", "program": "The DFT code and BoltzTraP2 26.3.1", "known_error": "In our only tests with gaps over 1 eV in r²SCAN, on three oxides and TiCoSb, whose gaps reach 2.2 eV, it fell short of all 14 measured coefficients, typically by a third. Our checks add no k-points between the lines that a note describes, so a value can occasionally be off by several times what they show, above all where many bands cross near an edge, as in a supercell."}, "notes": ["Each mass is that of one parabolic band with as many electrons and the same conductivity or Seebeck coefficient.", "The values without an axis are for grains of all orientations side by side. In so low a symmetry the axes are the conductivity's principal ones, which are found anew at each doping and temperature.", "While one sign of carrier conducts, the coefficient depends on how the relaxation time changes with energy, and not on its length. The second set of values has scattering in proportion to the density of states, which in doped crystals missed measurements by more, nearly always falling short, and sometimes had the wrong sign.", "The highest power factor is sought among the dopings of 10¹⁷ to 10²¹ per cm³ that give the coefficient the carriers' own sign, and leave the Fermi level within 0.5 eV of the gap.", "Doping only moves the Fermi level in the static crystal's bands, which is crude at 10²¹ per cm³. Phonon drag and polarons are left out, and whether the crystal can be so doped or so heated isn't calculated.", "The remaining notes are on the crystal's structure and ground state.", "The gap in r²SCAN is typically 20 to 30% too narrow, by our tests."], "structure": {"cell": {"a": 4.701, "b": 10.852, "c": 5.595, "beta": 96.09}, "sites": [["Y", "4e", 0.388, 0.1507, 0.5927], ["Si", "4e", 0.1405, 0.6118, 0.3566], ["O", "2a", 0, 0, 0], ["O", "4e", 0.1178, 0.2019, 0.2512], ["O", "4e", 0.2946, 0.5513, 0.135], ["O", "4e", 0.3771, 0.6823, 0.5399]], "relaxed_in": "r²SCAN", "starting_structure": "a calculated one from the Materials Project"}, "values": {"net_doping_per_cm3": [1e+18, 1e+19, 1e+20, 1e+21], "seebeck_coefficient_microvolt_per_K": {"300 K": [-416, -224, -74, -30], "600 K": [-506, -310, -135, -54], "900 K": [-566, -369, -186, -80]}, "seebeck_coefficient_with_scattering_by_density_of_states_microvolt_per_K": {"300 K": [-370, -181, -45, 64], "600 K": [-455, -260, -88, 52], "900 K": [-505, -308, -123, 30]}, "seebeck_coefficient_by_axis_microvolt_per_K": {"best conducting": {"300 K": [-417, -225, -75, -42], "600 K": [-510, -314, -139, -75], "900 K": [-575, -379, -198, -105]}, "second": {"300 K": [-415, -223, -75, null], "600 K": [-506, -310, -134, null], "900 K": [-564, -368, -184, null]}, "third": {"300 K": [-414, -222, -72, -17], "600 K": [-503, -307, -129, -30], "900 K": [-557, -360, -174, -50]}}, "conductivity_over_relaxation_time_1e18_per_ohm_m_s": {"300 K": [0.05, 0.5, 4.7, 28], "600 K": [0.048, 0.47, 4.5, 26], "900 K": [0.043, 0.43, 4.0, 23]}, "conductivity_over_relaxation_time_by_axis_1e18_per_ohm_m_s": {"best conducting": {"300 K": [0.053, 0.53, 5.0, 36], "600 K": [0.051, 0.51, 4.9, 34], "900 K": [0.047, 0.47, 4.5, 31]}, "second": {"300 K": [0.05, 0.49, 4.6, null], "600 K": [0.047, 0.47, 4.4, null], "900 K": [0.042, 0.42, 3.9, null]}, "third": {"300 K": [0.048, 0.48, 4.4, 21], "600 K": [0.045, 0.45, 4.1, 19], "900 K": [0.04, 0.39, 3.6, 17]}}, "fermi_level_above_the_conduction_band_bottom_eV": {"300 K": [-0.06, 0.01, 0.13, 0.46], "600 K": [-0.18, -0.05, 0.12, 0.43], "900 K": [-0.32, -0.14, 0.08, 0.39]}, "conductivity_mass_in_electron_masses": {"300 K": [0.56, 0.56, 0.6, 1.0], "600 K": [0.59, 0.6, 0.63, 1.1], "900 K": [0.65, 0.66, 0.7, 1.2]}, "seebeck_mass_in_electron_masses": {"300 K": [0.55, 0.55, 0.55, 0.99], "600 K": [0.55, 0.55, 0.57, 0.92], "900 K": [0.59, 0.59, 0.61, 0.93]}, "highest_power_factor_over_relaxation_time_1e10_W_per_m_K2_s": {"300 K": 3.0, "600 K": 8.1, "900 K": null}, "doping_at_that_power_factor_per_cm3": {"300 K": 3e+19, "600 K": 1e+20, "900 K": null}, "seebeck_coefficient_at_that_power_factor_microvolt_per_K": {"300 K": -134, "600 K": -137, "900 K": null}, "gap_of_these_bands_eV": 5.62}, "ground_state": {"method": "r²SCAN", "program": "dft", "energy_above_hull_meV_per_atom": 0, "magnetic_order": "none"}, "notes_on_the_results": {"notes": ["The bands have a gap of 5.62 eV, against a gap of 5.62 eV without spin–orbit coupling.", "Within 0.3 eV of their bottom, the conduction bands have minima at Γ (one valley).", "The sums count the calculated bands' states within 1.2 eV of the band edges, with BoltzTraP2's limit on the Fermi function's argument (fd._FD_XMAX) set to 60. For the second set, our script finds the mean squared velocity at each energy in bins of 0.005 meV, on up to eight randomly shifted k-meshes.", "BoltzTraP2 interpolated the bands from 358 k-points that symmetry leaves distinct, and misses further points near the edges by about 1 meV. The crystal's lattice planes lie up to 10.9 Å apart, so each k-point near a band edge was put on a line of 12 across the zone, at right angles to those planes. As a check, the sums were repeated with lines of half as many, and with a Fourier series that is smoother from one line to the next, each time with other random shifts. That changes the given tables of Seebeck coefficients and conductivities by 5% or less, with a coefficient's size taken as at least 86 μV/K and at most 500. Any that it changes by over 5%, or doesn't give, is null, as is an axis's coefficient wherever its conductivity is. So is any mass or power factor that rests on one, or itself changes by over 10%, or whose best doping isn't settled."]}, "run_times": {"this_property": ["r²SCAN+SOC single point with band energies, 4 runs (22 atoms, 40 k-points): from 15 s (bands at 12 k-points) to 1.9 min (bands at 248 k-points) on 16 vCPUs, summing to 3.2 min.", "BoltzTraP2, band interpolation and Boltzmann transport, 3 runs (22 atoms, 20 bands): from 21 s (358 irreducible k-points) to 28 s (220 irreducible k-points) on 4 vCPUs (AMD EPYC), summing to 71 s.", "BoltzTraP2, band interpolation and search for valleys (22 atoms, 20 bands, 116 irreducible k-points): 3 s on 4 vCPUs (AMD EPYC).", "Together these used 56 vCPU-minutes."]}}